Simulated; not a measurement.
{"formula": "Mg2CdZnO4", "space_group": "I-42m", "property": "effective masses", "method": {"name": "r²SCAN without spin–orbit coupling or phonons, as the bare bands' conductivity masses, averaged over each edge's carriers at 300 K", "program": "The DFT code and BoltzTraP2 26.3.1", "known_error": "In our tests against HSE06 with spin–orbit coupling, r²SCAN's mean masses were 8% off for the electrons of 12 semiconductors and 13% off for the holes of nine, which were mostly too light."}, "notes": ["A carrier's mass is the harmonic mean over directions.", "The distance to the next band is the least at one k-point, among the states within 0.1 eV of the edge.", "The remaining notes are on the crystal's structure and ground state.", "The gap of an oxide of Zn, Cd, In or tetravalent Sn in r²SCAN is often half the real one."], "structure": {"cell": {"a": 4.707, "c": 9.241}, "sites": [["Mg", "4d", 0, 0.5, 0.25], ["Cd", "2a", 0, 0, 0], ["Zn", "2b", 0, 0, 0.5], ["O", "8i", 0.2304, 0.2304, 0.3649]], "relaxed_in": "r²SCAN", "starting_structure": "a calculated one from the Alexandria database"}, "values": {"electron_mass_mₑ": 0.29, "electron_masses_by_direction_mₑ": {"in the ab plane": 0.28, "along c": 0.3}, "electron_density_of_states_mass_mₑ": 0.28, "effective_density_of_conduction_states_at_300_K_per_cm3": 3.7e+18, "conduction_bottom_at": "Γ", "distance_to_the_next_conduction_band_eV": 4.27, "hole_mass_mₑ": 2.4, "hole_masses_by_direction_mₑ": {"in the ab plane": 2.0, "along c": 3.7}, "hole_density_of_states_mass_mₑ": 4.2, "effective_density_of_valence_states_at_300_K_per_cm3": 2.1e+20, "valence_top_at": "Γ", "distance_to_the_next_valence_band_eV": 0.0}, "ground_state": {"method": "r²SCAN", "program": "dft", "energy_above_hull_meV_per_atom": 99, "magnetic_order": "none"}, "notes_on_the_results": {"notes": ["Two bands meet at the valence top."]}, "run_times": {"this_property": ["r²SCAN single point with band energies, 4 runs (8 atoms, 5×5×5 k-mesh): from 6 s (bands at 39 k-points) to 14 s (bands at 269 k-points) on 4 vCPUs (AMD EPYC), summing to 40 s.", "r²SCAN single point with band energies, 2 runs (8 atoms, 5×5×5 k-mesh, bands at 320 k-points): 5 s each on 16 vCPUs (AMD EPYC).", "BoltzTraP2, band interpolation and Boltzmann transport (8 atoms, 4 bands, 492 irreducible k-points): 29 s on 4 vCPUs (AMD EPYC).", "Together these used 7.3 vCPU-minutes."]}}